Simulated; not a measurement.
{"series": "Rh(Me-amd)(CO)2* (Me-amd is N,N'-dimethylacetamidinate, C4H9N2), on the clean faces of conductors", "what_changes": "the face", "about": "These values are gathered from the members' own records, and the series may have further members that aren't given here. A pair of members is compared in the methods that have both. The methods disagree on it if two put it in opposite orders, each by more than any stated margin, and it's otherwise too close to tell if one is within that margin. Signs are counted likewise. A percentage is null where the mean size is within the margin. Agreement between methods doesn't show that they're right.", "quantities": [{"quantity": "the energy of Rh(Me-amd)(CO)2(g) → Rh(Me-amd)(CO)2*, in eV", "methods_and_checks": ["Plane-wave PAW DFT. rev-vdW-DF2 made the structures and vibrations, from starts that learned potentials proposed, and r²SCAN+rVV10, optB88-vdW and RPBE are single points on those structures. optB88-vdW is close kin to rev-vdW-DF2, so their agreement shows little, and RPBE has no dispersion, so it binds large fragments too weakly. A star marks what is adsorbed. Each fragment is alone in its cell on a clean face, where a film that grows is crowded and rough. Energies are electronic, with no zero-point energy unless they say so. Against 9 binding energies of H, O and small molecules on Ru, Rh and Ir, derived from measurements, the mean absolute error was 0.33 eV (29% of the mean size) in rev-vdW-DF2, 0.49 (43%) in r²SCAN+rVV10, 0.33 (29%) in optB88-vdW and 0.29 (25%) in RPBE. In rev-vdW-DF2, all of them were too strong. RPBE's error is mostly that of NH₃ and two alkanes, which it binds too weakly or not at all. In rev-vdW-DF2, 7 differences between them of over 0.2 eV (0.61 on average) were 25% off, and 100% had the right sign. So rev-vdW-DF2 missed our pass mark (0.2 eV and 25%, with differences under 50% off and 85% right in sign). Trends between faces are barely tested. No measured case had a halogen, a precursor or a large ligand, or was on Mo or a compound. In all 26 whole reactions that were checked against tabulated enthalpies (of metal halides, carbonyls and RuO₄), all four methods put the way from the gaseous precursor to the film too far uphill, by a mean 1.6 to 1.9 eV a molecule (47% to 57% of the mean size). Their spread doesn't show this error, and how it's shared among the steps is unknown."], "members": [{"member": "MnP-type RhSi(011)", "note": "In DFT 1 of its 4 starts didn't stay whole, and the lowest of those became Rh(CO)2* + Me-amd*, so this minimum may be a high and short-lived one, whose energy is no guide to how strongly the face binds it.", "rev-vdW-DF2": -3.62, "r²SCAN+rVV10": -4.01, "optB88-vdW": -3.61, "RPBE": -1.62}, {"member": "Rh(111)", "note": "It has a ligand that touches its Rh only by another atom than the usual C, which is 2.60 Å away.", "rev-vdW-DF2": -3.56, "r²SCAN+rVV10": -4.22, "optB88-vdW": -3.51, "RPBE": -0.97}, {"member": "RhAl(110)", "rev-vdW-DF2": -3.02, "r²SCAN+rVV10": -3.42, "optB88-vdW": -3.05, "RPBE": -1.01}], "agreement": {"margin": 0.05, "all methods but RPBE": {"on_each_member's_sign": {"agree": 3, "disagree": 0}, "on_each_pair's_order": {"agree": 2, "disagree": 1}}, "all methods": {"on_each_member's_sign": {"agree": 3, "disagree": 0}, "on_each_pair's_order": {"agree": 1, "disagree": 1, "too_close_to_tell": 1}}, "r²SCAN+rVV10 against rev-vdW-DF2": {"on_each_member's_sign": {"agree": 3, "disagree": 0}, "on_each_pair's_order": {"agree": 2, "disagree": 1}, "mean_difference": -0.483, "mean_absolute_difference_as_percent_of_the_mean_size": 14.2, "mean_absolute_difference_in_changes_between_members_as_percent_of_their_mean_size": 45.0}, "optB88-vdW against rev-vdW-DF2": {"on_each_member's_sign": {"agree": 3, "disagree": 0}, "on_each_pair's_order": {"agree": 3, "disagree": 0}, "mean_difference": 0.01, "mean_absolute_difference_as_percent_of_the_mean_size": 0.9, "mean_absolute_difference_in_changes_between_members_as_percent_of_their_mean_size": 13.3}, "RPBE against rev-vdW-DF2": {"on_each_member's_sign": {"agree": 3, "disagree": 0}, "on_each_pair's_order": {"agree": 2, "disagree": 0, "too_close_to_tell": 1}, "mean_difference": 2.2, "mean_absolute_difference_as_percent_of_the_mean_size": 64.7, "mean_absolute_difference_in_changes_between_members_as_percent_of_their_mean_size": 98.3}}}]}